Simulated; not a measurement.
{"fragment": "SiFI3", "formula": "SiFI3", "face": "PtSi(011)", "about": "Part of a network of reactions for the thermal atomic layer deposition of PtSi on itself. The slab was cut from the crystal at rev-vdW-DF2's lattice (a = 5.657, b = 3.626, c = 5.967 Å), and is 8.2 Å thick, with its lowest 50% of atoms held and Si outermost. In rev-vdW-DF2 it had the lowest surface energy of 37 endings of 9 low-index faces that aren't polar, each in its smallest cell, at chemical potentials midway between those of the film's equilibria with its two neighbouring solids. In rev-vdW-DF2's tests of this slab with Cl, CO and an adatom, a finer k-mesh than the energies' moved an energy of adsorption by up to 0.02 eV (1.4%), and more held layers by 0.11 eV (9.7%), where the percentages are of those energies' mean size.", "method": "Plane-wave PAW DFT. rev-vdW-DF2 made the structures and vibrations, from starts that learned potentials proposed, and r²SCAN+rVV10, optB88-vdW and RPBE are single points on those structures. optB88-vdW is close kin to rev-vdW-DF2, so their agreement shows little, and RPBE has no dispersion, so it binds large fragments too weakly. A star marks what is adsorbed. Each fragment is alone in its cell on a clean face, where a film that grows is crowded and rough. Energies are electronic, with no zero-point energy unless they say so. The slab is Pt48Si48, with its lowest 48 atoms held, in a cell of 1.58 nm² by 27.5 Å, with a dipole correction. Its k-mesh is 2×2 shifted for structures and 2×2 shifted for energies, which are extrapolated from a Gaussian smearing of 0.2 eV. Each energy had a search for lower electronic states. rev-vdW-DF2's also tested for a magnet, and the other methods have spin only where it found one. Free molecules and solids were relaxed in rev-vdW-DF2 too, in cells and meshes of their own, and each method has one cutoff for them and the slab. Atoms count as bonded within 1.22 times the sum of their covalent radii plus 0.1 Å, and hollows of different stacking aren't told apart. Wavenumbers are with the slab held still, so by the reduced mass the stretch of a bond to one of its atoms is too low, by up to about half where that atom is much the lighter.", "search": "The learned potential PET-MAD relaxed 112 starts, which were made by bringing the free molecule down onto the face, so a form that lies behind a barrier isn't among them. It then tried 96 changes to the lowest. Another learned potential relaxed 144 more starts. DFT relaxed 6 of the proposed structures.", "known_errors": ["Against 9 binding energies of H, O and small molecules on Ru, Rh and Ir, derived from measurements, the mean absolute error was 0.33 eV (29% of the mean size) in rev-vdW-DF2, 0.49 (43%) in r²SCAN+rVV10, 0.33 (29%) in optB88-vdW and 0.29 (25%) in RPBE. In rev-vdW-DF2, all of them were too strong. RPBE's error is mostly that of NH₃ and two alkanes, which it binds too weakly or not at all. In rev-vdW-DF2, 7 differences between them of over 0.2 eV (0.61 on average) were 25% off, and 100% had the right sign. So rev-vdW-DF2 missed our pass mark (0.2 eV and 25%, with differences under 50% off and 85% right in sign). Trends between faces are barely tested. No measured case had a halogen, a precursor or a large ligand, or was on Mo or a compound.", "A random 75 early fragments were searched again, about three times as hard and from another seed. In rev-vdW-DF2 that found a state over 0.1 eV lower (3% of a mean formation energy) in 6 of them, by at most 0.8 eV. The larger ones among them had had about 50 to 65 starts on PET-MAD, where later ones have 112."], "first_starts_that_became_something_else_on_PET-MAD": {"SiI2* + F* + I*": 4}, "adsorption_energy_eV": {"reaction": "SiFI3(g) → SiFI3*", "rev-vdW-DF2": -0.64, "r²SCAN+rVV10": -0.7, "optB88-vdW": -0.77, "RPBE": 0.31, "range": "1.08 eV, 179% of their mean size (0.13 eV without RPBE)", "signs": "differ, but only by RPBE's"}, "formation_energy_eV": {"reaction": "HF(g) + SiH4(g) + 3 HI(g) → SiFI3* + 4 H2(g)", "rev-vdW-DF2": -3.8, "r²SCAN+rVV10": -4.03, "optB88-vdW": -4.04, "RPBE": -2.5, "range": "1.54 eV, 43% of their mean size (0.24 eV without RPBE)", "signs": "agree"}, "desorption": {"about": "Whole, by detailed balance with an ideal gas, assuming that every collision sticks with no barrier, on 15 sites a nm². It may react sooner. The adsorbate's atoms vibrate harmonically on a rigid slab, with imaginary modes and those under 50 cm⁻¹ raised to that, which understates the entropy of what is loosely bound.", "°C": [200, 300, 400], "rev-vdW-DF2_zero_point_change_on_adsorbing_eV": 0.01, "free_energy_of_adsorption_at_10_Pa_eV": {"rev-vdW-DF2": [0.72, 0.99, 1.25], "r²SCAN+rVV10": [0.65, 0.92, 1.19], "optB88-vdW": [0.58, 0.85, 1.11]}, "log10_rate_constant_per_s": {"rev-vdW-DF2": [11.2, 12.2, 12.9], "r²SCAN+rVV10": [10.6, 11.7, 12.4], "optB88-vdW": [9.8, 11.0, 11.9], "range": [1.4, 1.2, 1.0]}, "unbound_at_this_structure_or_too_weakly_bound_for_a_rate_in": ["RPBE"]}, "in_rev-vdW-DF2": {"bonded": "no bond to the slab", "bonds_to_the_slab_Å": "none, and the nearest contact is 3.65 Å", "own_bonds_Å": {"F1–Si2": 1.6, "Si2–I3": 2.45, "Si2–I4": 2.45, "Si2–I5": 2.44}, "bader_charge_e": 0.02, "bader_charges_e": {"F1": -0.85, "Si2": 2.13, "I3": -0.41, "I4": -0.42, "I5": -0.43}, "work_function_eV": {"clean": 5.07, "with_it": 5.1}, "largest_move_of_a_slab_atom_Å": 0.04, "wavenumbers_cm-1": "6 11 13 22 27 28 68 69 108 173 176 219 397 400 855", "poses_and_their_eV_above_it_on_the_structures_mesh": [["no bond to the slab", 0.0], ["no bond to the slab", 0.02]], "structure_Å": "F1 0.00 0.00 5.37; Si2 -0.16 0.08 3.78; I3 -1.38 -1.90 3.02; I4 -1.41 2.12 3.27; I5 2.08 0.18 2.80"}, "doubts": ["Some of these results are doubtful; see the notes after them."], "notes_on_the_results": {"doubts": ["It has a pose 1.12 eV lower in rev-vdW-DF2 that counts as broken, though its Si–I distance is only 3.21 Å, so its energy depends on where a bond is taken to end.", "In DFT 3 of its 6 starts didn't stay whole, and the lowest of those became SiFI2* + I*, so this minimum may be a high and short-lived one, whose energy is no guide to how strongly the face binds it."]}, "run_times": ["a search for a fragment's poses with the learned potential PET-MAD (101 atoms): 655 s on 16 vCPUs (AMD EPYC).", "relaxations with a learned potential, and not DFT (101 atoms): 16 s on one shared H100.", "rev-vdW-DF2 relaxation of a slab, 7 runs (96 to 101 atoms): 43 to 802 s each on 16 vCPUs (AMD EPYC, Intel Xeon).", "rev-vdW-DF2 single point on a slab, with a search for lower electronic states, 3 runs (96 to 101 atoms): 36 to 767 s each on 16 vCPUs (AMD EPYC, Intel Xeon).", "r²SCAN+rVV10 single point on a slab, with a search for lower electronic states, 2 runs (96 to 101 atoms): 139 to 185 s each on 16 vCPUs (AMD EPYC).", "optB88-vdW single point on a slab, with a search for lower electronic states, 2 runs (96 to 101 atoms): 39 to 47 s each on 16 vCPUs (AMD EPYC).", "RPBE single point on a slab, with a search for lower electronic states, 2 runs (96 to 101 atoms): 25 to 38 s each on 16 vCPUs (AMD EPYC).", "rev-vdW-DF2 force constants of an adsorbate by finite differences in the DFT code (101 atoms): 918 s on 16 vCPUs (Intel Xeon)."]}